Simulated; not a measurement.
{"formula": "Ti2Si2AsSe", "space_group": "P4mm", "property": "optical response and colour of a metal", "method": {"name": "r²SCAN", "program": "dft", "known_error": "In our tests on 21 metals, its reflectance near 633 nm missed the measured one by 4 percentage points in the median, but by 19 to 28 in copper, TiN and AuAl₂, and in an earlier test by 38 in VN."}, "notes": ["The spectrum is that of independent particles, without local fields or spin–orbit coupling. The free electrons' damping isn't calculated, but taken as 0.1 eV. The transitions between bands are smeared by 0.1 eV, and their lifetimes, which would smooth peaks and dips, are left out.", "A reflectance is a flat surface's at normal incidence, and the colour is that of its mirror reflection in daylight. They and ε are means over polarisations. The film is free-standing and has that mean ε, and the sunlight is AM1.5G. The sphere is far smaller than the wavelength, and a value for a range is a mean over photon energy.", "The lowest plasmon is taken as the first energy at which ε₁ rises through zero with an ε₂ under 2, or under 5 if that zero is sharp. The strongest peak of energy loss can lie far higher. Over 8 eV ε₁ often grazes zero, so the plasmon can be many eV wide, and another zero could have counted. Its energy hasn't been tested against measurement."], "values": {"unscreened_plasma_energy_of_free_electrons_eV": 3.6, "least_unscreened_plasma_energy_over_polarisations_eV": 1.99, "polarisation_of_plasmon_and_onset": "across c", "lowest_plasmon_eV": 19.95, "interband_onset_eV": null, "reflectance_percent": {"450 nm": 52, "550 nm": 51, "633 nm": 49, "650 nm": 49}, "permittivity_at_633_nm": {"ε1": 14, "ε2": 20}, "interband_ε2": {"0.5 eV": 36, "0.75 eV": 25, "1 eV": 18, "1.25 eV": 17, "1.5 eV": 16, "2 eV": 20, "3 eV": 23, "5 eV": 14}, "colour_CIELAB": {"L*": 77, "a*": 0, "b*": -1, "C*": 1}, "sunlight_absorbed_by_an_opaque_piece_percent": 48, "daylight_through_a_10_nm_film_percent": 19, "width_of_hyperbolic_range_eV": 0.0, "absorption_of_a_small_sphere_in_water_um2_per_um3": {"400 to 700 nm": 8.9, "700 to 1350 nm": 4.6}, "mean_interband_ε2_from_800_to_2500_nm": 21}, "structure": {"cell": {"a": 3.483, "c": 7.874}, "sites": [["Ti", "1a", 0, 0, 0], ["Ti", "1b", 0.5, 0.5, 0.4815], ["Si", "2c", 0.5, 0, 0.7409], ["As", "1a", 0, 0, 0.37], ["Se", "1b", 0.5, 0.5, 0.1249]], "relaxed_in": "r²SCAN", "starting_structure": "a calculated one from the Open Quantum Materials Database"}, "ground_state": {"method": "r²SCAN", "program": "dft", "energy_above_hull_meV_per_atom": 43, "magnetic_order": "none"}, "notes_on_the_results": {"notes": ["The free electrons' plasma energy is 3.60 eV (4.2 across c and 2.0 along c). The plasmon is given for light polarised across c, where the crystal conducts best. That polarisation's ε₁ first rises through zero at 0.98 eV, but with an ε₂ of 23 that is too damped to count as a plasmon. The lowest zero that is sharp, or has little loss, is the plasmon at 19.95 eV.", "Up to 8 eV, the mean ε₂ of the transitions between bands has a local peak of 23 at 2.9 eV. For light polarised across c, the ε₂ of the transitions between bands is already over 1 at 0.3 eV, the lowest energy that is looked at, so no onset is given. A clear window, in which it stays under 1 just above the plasmon, is looked for only where the plasmon lies under 5 eV.", "At 633 nm, depending on the polarisation, it reflects 48% across c and 51% along c, a contrast of 3 points.", "The absorption of a small sphere of it in water has no strong, clear peak between 0.5 and 5 eV, but rises to 36 μm² per μm³ by 5 eV. The sphere's plasmon needs ε₁ near −3.5 and a small ε₂.", "From 0.3 eV, the lowest energy that is looked at, to 0.97 eV, ε₁ is negative for one polarisation and positive for another, and that is the widest of several such stretches. But to count as hyperbolic it has to be larger in size than ε₂ in both, and no such range is 0.05 eV wide. Within that stretch it comes nearest at 0.71 eV, where ε is −15 + 34i across c and 8.9 + 21i along c."]}, "run_times": {"this_property": ["r²SCAN single point with independent-particle optics (6 atoms, 600 k-points, 300-point k-mesh for the optics, 72 bands, k·p interpolation between the k-points): 39 s on 4 vCPUs (AMD EPYC)."]}}